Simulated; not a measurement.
{"formula": "Sr2Pd3P3", "space_group": "Immm", "property": "Seebeck coefficient against doping and temperature", "of": {"carriers": "electrons"}, "method": {"name": "Boltzmann equation at a constant relaxation time, on r²SCAN's bands with spin–orbit coupling", "program": "The DFT code and BoltzTraP2 26.3.1", "known_error": "In our tests on six undoped semimetals at 300 K, it had the wrong sign in four, and missed the measured coefficients by 9 to 177 μV/K. In later tests with the DFT code on ScAs and WSi₂, whose bands overlap by over 1 eV, it had the right signs, and missed their small coefficients by up to 7 μV/K. Our only test on a doped crystal whose bands overlap by over 0.1 eV in r²SCAN was Cu₃SbSe₄, which is really a semiconductor, and there it missed measured coefficients by up to 340 μV/K. Our checks add no k-points between the lines that a note describes, so a value can occasionally be off by several times what they show, above all where many bands cross near an edge, as in a supercell."}, "notes": ["Each mass is that of one parabolic band with as many electrons and the same conductivity or Seebeck coefficient. Those are of the electrons alone, and count the undoped crystal's own among them.", "The values without an axis are for grains of all orientations side by side.", "While one sign of carrier conducts, the coefficient depends on how the relaxation time changes with energy, and not on its length. The second set of values has scattering in proportion to the density of states, which in doped crystals missed measurements by more, nearly always falling short, and sometimes had the wrong sign. Among undoped semimetals it had the measured sign in CoSi, NbP, NbAs, TaAs and ScAs, but on r²SCAN's bands not in Fe₂VAl.", "The highest power factor is sought among the dopings of 10¹⁷ to 10²¹ per cm³ that give the coefficient the carriers' own sign, and leave the Fermi level within 0.5 eV of the overlap.", "Doping only moves the Fermi level in the static crystal's bands, which is crude at 10²¹ per cm³. Phonon drag and polarons are left out, and whether the crystal can be so doped or so heated isn't calculated.", "The remaining notes are on the crystal's structure and ground state.", "A measured crystal that otherwise matches it is reported with a distortion to a lower symmetry, which the calculated one lacks."], "caution": "Some of these results are doubtful; see the notes after them.", "structure": {"cell": {"a": 4.201, "b": 4.242, "c": 34.35}, "sites": [["Sr", "4i", 0, 0, 0.1775], ["Sr", "4j", 0.5, 0, 0.0727], ["Pd", "2a", 0, 0, 0], ["Pd", "2c", 0.5, 0.5, 0], ["Pd", "4j", 0.5, 0, 0.2508], ["Pd", "4j", 0.5, 0, 0.3899], ["P", "4i", 0, 0, 0.2887], ["P", "4i", 0, 0, 0.3544], ["P", "4j", 0.5, 0, 0.46]], "relaxed_in": "r²SCAN", "starting_structure": "a calculated one from the Materials Project"}, "values": {"net_doping_per_cm3": [1e+18, 1e+19, 1e+20, 1e+21], "seebeck_coefficient_microvolt_per_K": {"300 K": [0, 0, 0, -1], "600 K": [-1, -1, -1, -2], "900 K": [-2, -2, -2, -3]}, "seebeck_coefficient_with_scattering_by_density_of_states_microvolt_per_K": {"300 K": [-17, -17, -17, -10], "600 K": [-31, -31, -30, -19], "900 K": [-37, -37, -36, -24]}, "seebeck_coefficient_by_axis_microvolt_per_K": {"a": {"300 K": [-4, -4, -3, 0], "600 K": [-5, -5, -5, -3], "900 K": [-6, -6, -6, -5]}, "b": {"300 K": [-2, -2, -1, -1], "600 K": [-6, -6, -5, -3], "900 K": [-10, -10, -10, -6]}, "c": {"300 K": [22, 22, 20, -1], "600 K": [34, 34, 32, 9], "900 K": [37, 37, 36, 18]}}, "conductivity_over_relaxation_time_1e18_per_ohm_m_s": {"300 K": [190, 190, 190, 190], "600 K": [190, 190, 190, 190], "900 K": [190, 190, 190, 190]}, "conductivity_over_relaxation_time_by_axis_1e18_per_ohm_m_s": {"a": {"300 K": [260, 260, 270, 270], "600 K": [260, 260, 260, 270], "900 K": [260, 260, 260, 270]}, "b": {"300 K": [240, 240, 240, 240], "600 K": [230, 230, 230, 240], "900 K": [230, 230, 230, 240]}, "c": {"300 K": [62, 62, 61, 55], "600 K": [67, 67, 66, 60], "900 K": [72, 72, 71, 66]}}, "undoped_seebeck_coefficient_microvolt_per_K": {"300 K": 0, "600 K": -1, "900 K": -2}, "undoped_seebeck_coefficient_with_scattering_by_density_of_states_microvolt_per_K": {"300 K": -17, "600 K": -31, "900 K": -37}, "undoped_seebeck_coefficient_by_axis_microvolt_per_K": {"a": {"300 K": -4, "600 K": -5, "900 K": -6}, "b": {"300 K": -2, "600 K": -6, "900 K": -10}, "c": {"300 K": 22, "600 K": 34, "900 K": 37}}, "undoped_conductivity_over_relaxation_time_1e18_per_ohm_m_s": {"300 K": 190, "600 K": 190, "900 K": 190}, "undoped_conductivity_over_relaxation_time_by_axis_1e18_per_ohm_m_s": {"a": {"300 K": 260, "600 K": 260, "900 K": 260}, "b": {"300 K": 240, "600 K": 230, "900 K": 230}, "c": {"300 K": 62, "600 K": 67, "900 K": 72}}, "undoped_carriers_of_each_sign_per_cm3": {"300 K": 3.8e+21, "600 K": 3.8e+21, "900 K": 3.8e+21}, "fermi_level_above_the_conduction_band_bottom_eV": {"300 K": [0.63, 0.63, 0.63, 0.71], "600 K": [0.64, 0.64, 0.64, 0.71], "900 K": [0.65, 0.65, 0.66, 0.72]}, "conductivity_mass_in_electron_masses": {"300 K": [1.2, 1.2, 1.2, 1.2], "600 K": [1.2, 1.2, 1.2, 1.2], "900 K": [1.3, 1.3, 1.3, 1.3]}, "seebeck_mass_in_electron_masses": {"300 K": [0.8, 0.8, 0.77, 0.57], "600 K": [0.86, 0.86, 0.84, 0.66], "900 K": [0.9, 0.9, 0.88, 0.75]}, "highest_power_factor_over_relaxation_time_1e10_W_per_m_K2_s": {"300 K": null, "600 K": null, "900 K": null}, "doping_at_that_power_factor_per_cm3": {"300 K": null, "600 K": null, "900 K": null}, "seebeck_coefficient_at_that_power_factor_microvolt_per_K": {"300 K": null, "600 K": null, "900 K": null}, "overlap_of_these_bands_eV": 1.67}, "ground_state": {"method": "r²SCAN", "program": "dft", "energy_above_hull_meV_per_atom": 0, "magnetic_order": "none"}, "notes_on_the_results": {"notes": ["The undoped crystal's own electrons and holes change the coefficient by 10 μV/K or more up to 10²¹ per cm³ at 300 K, up to 10²¹ at 600 K and up to 10²¹ at 900 K, and the second set's often at heavier doping and lower temperature too. Those values hang on the overlap, and on giving electrons and holes the same relaxation time. r²SCAN can close a real gap.", "The bands have an overlap of 1.67 eV, against an overlap of 1.69 eV without spin–orbit coupling. A narrow gap or an overlap can change much with the method, and these results with it.", "The sums count the calculated bands' states within 1.2 eV of the band edges, with BoltzTraP2's limit on the Fermi function's argument (fd._FD_XMAX) set to 60. For the second set, our script finds the mean squared velocity at each energy in bins of 0.005 meV, on up to eight randomly shifted k-meshes.", "BoltzTraP2 interpolated the bands from 2,193 k-points that symmetry leaves distinct, and misses further points in and around the overlap by about 2 meV. The crystal's lattice planes lie up to 17.2 Å apart, so each k-point near a band edge was put on a line of 16 across the zone, at right angles to those planes. As a check, the sums were repeated with lines of half as many, and with a Fourier series that is smoother from one line to the next, and on a coarser mesh of the interpolated bands, each time with other random shifts. That changes the given tables of Seebeck coefficients and conductivities by 4% or less, with a coefficient's size taken as at least 86 μV/K and at most 500. Any that it changes by over 5%, or doesn't give, is null, as is an axis's coefficient wherever its conductivity is. So is any mass or power factor that rests on one, or itself changes by over 10%, or whose best doping isn't settled.", "If the real crystal has a gap, even HSE06 may leave it too narrow or closed, since the structure was relaxed without one, which can move the bonds that set it.", "The undoped values hang on the overlap, and the coefficient above all on the assumption that electrons and holes have the same relaxation time."]}, "run_times": {"this_property": ["r²SCAN+SOC single point with band energies, 13 runs (16 atoms, 192 k-points): from 44 s (bands at 36 k-points) to 6.6 min (bands at 212 k-points) on 16 vCPUs, summing to 41 min.", "BoltzTraP2, band interpolation and Boltzmann transport, 4 runs (16 atoms, 19 bands): from 86 s to 2.3 min (both of those: 2,193 irreducible k-points) on 4 vCPUs, summing to 8.2 min.", "Together these used 12 vCPU-hours."]}}